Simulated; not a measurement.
{"formula": "Ag8SF6", "space_group": "R-3", "property": "electronic permittivity and Born charges", "method": {"name": "HSE06 perturbation theory, with the ions held, on the structure from r²SCAN", "program": "dft", "known_error": "In our tests of HSE06 on 19 crystals without moments, the electronic permittivity was typically 2% from the measured one, and at worst 35% too low."}, "notes": ["The indices and the reflectance, at normal incidence, hold well below the gap and above the vibrations, and the polarisability is by Clausius and Mossotti's relation. A single permittivity is a mean over directions, and the single index and the reflectance follow from the mean electronic permittivity. The principal indices are listed lowest first, and the birefringence is their spread.", "Tensors have x along a and y in the plane of a and b, and a Born tensor is that of the atom at its site's listed position, with a row for each direction of the field. An element's sites are numbered in the structure's order.", "The structure's stability wasn't tested in HSE06.", "The remaining notes are on the crystal's structure and ground state.", "r²SCAN puts Cu's and Ag's filled d levels too high, so such a compound's gap is typically 1 to 2 eV too narrow, and can close."], "caution": "Some of these results are doubtful; see the notes after them.", "structure": {"cell": {"a": 9.151, "c": 9.879}, "sites": [["Ag", "6c", 0, 0, 0.3502], ["Ag", "18f", 0.0204, 0.2249, 0.1441], ["S", "3a", 0, 0, 0], ["F", "18f", 0.0227, 0.2583, 0.6162]], "relaxed_in": "r²SCAN", "starting_structure": "a calculated one from the Alexandria database"}, "values": {"electronic_permittivity": 4.63, "refractive_index": 2.15, "principal_refractive_indices": [2.116, 2.116, 2.221], "birefringence": 0.106, "reflectance_below_the_gap": 0.134, "electronic_polarisability_Å3_per_formula_unit": 31.2, "electronic_permittivity_tensor": [[4.48, 0, 0], [0, 4.48, 0], [0, 0, 4.93]], "born_charges_e": [{"site": "Ag1", "mean": 1.45, "tensor": [[1.55, 0.05, 0], [-0.05, 1.55, 0], [0, 0, 1.23]]}, {"site": "Ag2", "mean": 1.1, "tensor": [[1.01, -0.06, -0.1], [-0.14, 1.21, 0.26], [-0.25, 0.39, 1.06]]}, {"site": "S", "mean": -0.95, "tensor": [[-0.77, 0.13, 0], [-0.13, -0.77, 0], [0, 0, -1.29]]}, {"site": "F", "mean": -1.42, "tensor": [[-1.28, 0.03, -0.28], [0.19, -1.72, 0.19], [-0.39, 0.28, -1.25]]}]}, "ground_state": {"method": "r²SCAN", "program": "dft", "energy_above_hull_meV_per_atom": 11, "magnetic_order": "none"}, "notes_on_the_results": {"notes": ["Where the gap without exact exchange is narrow or closed, as it is here, HSE06's electronic permittivity can be far off."]}, "run_times": {"this_property": ["HSE06 single point (15 atoms, 54 k-points): 35 s on 16 vCPUs (Intel Xeon).", "HSE06 DFPT permittivity and Born charges with their ground state (15 atoms, 54 k-points, further k-points of its own for the field's response): 2.0 min on 32 vCPUs (Intel Xeon).", "Together these used 73 vCPU-minutes."]}}